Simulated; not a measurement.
{"formula": "K3PrTb2O6", "space_group": "C2/m", "property": "band gap", "method": {"name": "HSE06, without phonons or spin–orbit coupling", "program": "our DFT code", "known_error": "In our tests on crystals other than halides to which it gave 4 to 6 eV, HSE06 missed 14 measured band gaps by 0.4 eV on average, nearly always too narrow, and 28 edges of absorption by as much, either way."}, "notes": ["Real 4f levels can lie within the gap, and absorb light below it.", "Coordinates of k are in the reciprocal axes of the conventional cell.", "The remaining notes are on the crystal's structure and ground state.", "Pr and Tb are calculated as trivalent, with their 4f electrons held in the core, so those moments and levels are left out. Their PAW files are pslibrary's, regenerated with an added f projector that was set by agreement with VASP."], "values": {"band_gap_eV": 5.28, "gap_type": "indirect", "valence_top_at": "Γ", "conduction_bottom_at": "zone-boundary point k = (0, 1, 0)", "least_direct_gap_eV": 5.38, "least_direct_gap_at": "zone-boundary point k = (0.5, 0.5, −0.5)"}, "structure": {"cell": {"a": 6.131, "b": 10.62, "c": 6.547, "beta": 108.18}, "sites": [["K", "2a", 0, 0, 0], ["K", "4g", 0, 0.3316, 0], ["Pr", "2d", 0, 0.5, 0.5], ["Tb", "4h", 0, 0.1666, 0.5], ["O", "4i", 0.2177, 0, 0.6899], ["O", "8j", 0.2358, 0.3273, 0.6893]], "relaxed_in": "r²SCAN", "starting_structure": "a calculated one from the Alexandria database"}, "ground_state": {"method": "r²SCAN", "program": "our DFT code", "energy_above_hull_meV_per_atom": 7, "band_gap_eV": 4.25, "magnetic_order_without_4f_moments": "none"}, "notes_on_the_results": {"notes": ["The remaining notes are on the crystal's structure and ground state.", "Pr's filled 4f level can really lie above the anions' bands, and narrow the gap greatly. Pr₂O₃'s measured optical gap is 3.9 eV (quoted by Boust et al., arXiv:2110.00400), while in our test HSE06 gave 5.3 with Pr's 4f shell frozen. Tb's filled 4f level can really lie above the anions' bands, and narrow the gap greatly. Tb₂O₃'s measured optical gap is 3.8 eV (quoted by Gillen et al., arXiv:1208.0503), while in our test HSE06 gave 5.1 with Tb's 4f shell frozen."]}, "run_times": {"this_property": ["Our DFT code, HSE06 single point with band energies (12 atoms, 3×3×3 k-mesh, bands at 7 k-points): 1.9 min on 16 vCPUs (Intel Xeon)."]}}